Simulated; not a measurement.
{"material": "amorphous Mg₀.₇B₀.₃O₀.₉₉N₀.₁₁ on GaN", "family": "amorphous insulators on GaN and silicon carbide", "design": {"channel": "GaN", "host": "Mg", "guest": "B", "share": 0.3, "nitrogen": 0.1}, "what": "one periodic stack of amorphous Mg₀.₇B₀.₃O₀.₉₉N₀.₁₁ and GaN(0001), with two interfaces", "formula": "Ga120Mg47B20H18N128O74", "method": "Quenched from the melt with the learned potential PET-MAD, and partly relaxed in r²SCAN with the channel's inner planes held. The barriers use this stack's line-up, HSE06 edges for the channel, and dielectric-dependent PBE0 edges for the vibrating glass. The channel is two mirrored halves, whose backs are capped with hydrogen and face each other across a gap.", "check_against_measurements": {"summary": "Barriers for holes were compared with 18 photoemission values from three groups, mostly of simple oxides on GaN. A change of insulator within one group's values was 0.63 eV off, against 1.03 eV for predicting no change, but among the metal oxides alone it was hardly better than predicting no change. Barriers for electrons failed the same check (1.6 eV off, no better than no change), and oxynitrides, the interface's own dipole and the other properties are unchecked.", "properties": {"barrier for holes": {"bar": "missed, with an error in a change of 0.63 eV, where 0.5 was allowed and predicting no change gives 1.03", "least_change_taken_as_resolved": "0.65 eV"}}, "failed": {"barrier for electrons": "an error in a change of 1.63 eV, against a bar of 0.50 and 1.60 for predicting no change"}}, "known_limit": "Against 12 measured cases on GaN and SiC, ten of this method's conduction edges were within about 0.8 eV, as often high as low. MgO's was about 3 eV too low, and that of an oxide of Al and Ti 1.5 eV too high. So a change in the barrier for electrons between insulators was no better than predicting none.", "caveats": ["By our own rule, a cell is partly crystallised if its cations' strongest Bragg peak is over half a perfect crystal's. Glassy ones have 0.15 to 0.4 of it, and some lie between.", "The hybrid's gaps of these glasses can miss those of real films by about 2 eV either way. Silica's is 9.9 eV against a measured 8.9 (Afanas'ev and Stesmans, 2000), and MgO's barriers on GaN are 2.3 eV for holes and 0.1 for electrons, against a measured 1.2 and 2.8 (Supardan and colleagues, 2019)."], "why_null": "On GaN, this method put the conduction edge about 3 eV too low for MgO, and 1.5 eV too high for an oxide of Al and Ti, so it gives no barrier for electrons for insulators like those.", "against_photoemission": "This very pair wasn't compared. In the check's MgO on GaN, the insulator's conduction edge over the channel's valence edge is 2.91 eV below one group's measured value, and the barrier for holes is 1.12 eV above one group's measured value. Nitrogen moves the valence edge, and this design may miss by another amount.", "quench_ps": 13.8, "partly_crystallised": false, "strongest_bragg_peak_of_the_cations": 0.247, "barriers_ev": {"electrons": null, "holes": 2.266}, "r2scan_gap_at_one_k_point_ev": 2.094, "largest_force_left_ev_angstrom": 0.086, "structure_from_learned_potential": {"lattice_angstrom": [[9.567, 5.524, 0.0], [-9.567, 5.524, 0.0], [0.0, 0.0, 47.958]], "sites_fractional": [["Ga", 0.0039, 0.5014, 0.5859], ["Ga", 0.1683, 0.8334, 0.5863], ["Ga", 0.0086, 0.0061, 0.583], ["Ga", 0.1694, 0.3334, 0.5851], ["Ga", 0.3348, 0.6692, 0.5866], ["Ga", 0.3288, 0.164, 0.587], ["Ga", 0.5047, 0.5013, 0.5856], ["Ga", 0.6668, 0.8339, 0.5848], ["Ga", 0.5034, 0.0039, 0.5848], ["Ga", 0.6693, 0.3342, 0.5849], ["Ga", 0.8361, 0.6693, 0.5847], ["Ga", 0.8369, 0.1678, 0.5837], ["N", 0.169, 0.6674, 0.572], ["N", 0.334, 0.0001, 0.5721], ["N", 0.1707, 0.1704, 0.5703], ["N", 0.3375, 0.5033, 0.5727], ["N", 0.5006, 0.8349, 0.5719], ["N", 0.4992, 0.331, 0.5725], ["N", 0.669, 0.6677, 0.5715], ["N", 0.8367, 0.9993, 0.5715], ["N", 0.6695, 0.1685, 0.5711], ["N", 0.8364, 0.502, 0.572], ["N", 0.0033, 0.8353, 0.5717], ["N", 0.0038, 0.3361, 0.5714], ["Ga", 0.1672, 0.6668, 0.5314], ["Ga", 0.3331, 0.0001, 0.5315], ["Ga", 0.1679, 0.1677, 0.5304], ["Ga", 0.334, 0.5008, 0.5316], ["Ga", 0.4995, 0.8332, 0.5312], ["Ga", 0.4993, 0.3325, 0.5316], ["Ga", 0.6668, 0.6665, 0.531], ["Ga", 0.8336, 0.9996, 0.5308], ["Ga", 0.6667, 0.1668, 0.5307], ["Ga", 0.834, 0.5001, 0.5312], ["Ga", 0.0008, 0.8333, 0.531], ["Ga", 0.0009, 0.3342, 0.531], ["N", 0.0, 0.5, 0.5175], ["N", 0.1667, 0.8333, 0.5175], ["N", 0.0, 0.0, 0.5175], ["N", 0.1667, 0.3333, 0.5175], ["N", 0.3333, 0.6667, 0.5175], ["N", 0.3333, 0.1667, 0.5175], ["N", 0.5, 0.5, 0.5175], ["N", 0.6667, 0.8333, 0.5175], ["N", 0.5, 0.0, 0.5175], ["N", 0.6667, 0.3333, 0.5175], ["N", 0.8333, 0.6667, 0.5175], ["N", 0.8333, 0.1667, 0.5175], ["Ga", 0.0, 0.5, 0.4767], ["Ga", 0.1667, 0.8333, 0.4767], ["Ga", 0.0, 0.0, 0.4767], ["Ga", 0.1667, 0.3333, 0.4767], ["Ga", 0.3333, 0.6667, 0.4767], ["Ga", 0.3333, 0.1667, 0.4767], ["Ga", 0.5, 0.5, 0.4767], ["Ga", 0.6667, 0.8333, 0.4767], ["Ga", 0.5, 0.0, 0.4767], ["Ga", 0.6667, 0.3333, 0.4767], ["Ga", 0.8333, 0.6667, 0.4767], ["Ga", 0.8333, 0.1667, 0.4767], ["N", 0.1667, 0.6667, 0.4634], ["N", 0.3333, 1.0, 0.4634], ["N", 0.1667, 0.1667, 0.4634], ["N", 0.3333, 0.5, 0.4634], ["N", 0.5, 0.8333, 0.4634], ["N", 0.5, 0.3333, 0.4634], ["N", 0.6667, 0.6667, 0.4634], ["N", 0.8333, 1.0, 0.4634], ["N", 0.6667, 0.1667, 0.4634], ["N", 0.8333, 0.5, 0.4634], ["N", 0.0, 0.8333, 0.4634], ["N", 1.0, 0.3333, 0.4634], ["Ga", 0.1667, 0.6667, 0.4226], ["Ga", 0.3333, 1.0, 0.4226], ["Ga", 0.1667, 0.1667, 0.4226], ["Ga", 0.3333, 0.5, 0.4226], ["Ga", 0.5, 0.8333, 0.4226], ["Ga", 0.5, 0.3333, 0.4226], ["Ga", 0.6667, 0.6667, 0.4226], ["Ga", 0.8333, 1.0, 0.4226], ["Ga", 0.6667, 0.1667, 0.4226], ["Ga", 0.8333, 0.5, 0.4226], ["Ga", 0.0, 0.8333, 0.4226], ["Ga", 1.0, 0.3333, 0.4226], ["N", 0.0, 0.5, 0.4092], ["N", 0.1667, 0.8333, 0.4092], ["N", 0.0, 0.0, 0.4092], ["N", 0.1667, 0.3333, 0.4092], ["N", 0.3333, 0.6667, 0.4092], ["N", 0.3333, 0.1667, 0.4092], ["N", 0.5, 0.5, 0.4092], ["N", 0.6667, 0.8333, 0.4092], ["N", 0.5, 0.0, 0.4092], ["N", 0.6667, 0.3333, 0.4092], ["N", 0.8333, 0.6667, 0.4092], ["N", 0.8333, 0.1667, 0.4092], ["Ga", 0.0, 0.5, 0.3684], ["Ga", 0.1667, 0.8333, 0.3684], ["Ga", 0.0, 0.0, 0.3684], ["Ga", 0.1667, 0.3333, 0.3684], ["Ga", 0.3333, 0.6667, 0.3684], ["Ga", 0.3333, 0.1667, 0.3684], ["Ga", 0.5, 0.5, 0.3684], ["Ga", 0.6667, 0.8333, 0.3684], ["Ga", 0.5, 0.0, 0.3684], ["Ga", 0.6667, 0.3333, 0.3684], ["Ga", 0.8333, 0.6667, 0.3684], ["Ga", 0.8333, 0.1667, 0.3684], ["N", 0.1667, 0.6667, 0.3551], ["N", 0.3333, 1.0, 0.3551], ["N", 0.1667, 0.1667, 0.3551], ["N", 0.3333, 0.5, 0.3551], ["N", 0.5, 0.8333, 0.3551], ["N", 0.5, 0.3333, 0.3551], ["N", 0.6667, 0.6667, 0.3551], ["N", 0.8333, 1.0, 0.3551], ["N", 0.6667, 0.1667, 0.3551], ["N", 0.8333, 0.5, 0.3551], ["N", 0.0, 0.8333, 0.3551], ["N", 1.0, 0.3333, 0.3551], ["H", 0.3333, 1.0, 0.3338], ["H", 0.1667, 0.1667, 0.3338], ["H", 0.3333, 0.5, 0.3338], ["H", 0.5, 0.8333, 0.3338], ["H", 0.6667, 0.6667, 0.3338], ["H", 0.6667, 0.1667, 0.3338], ["H", 0.8333, 0.5, 0.3338], ["H", 0.0, 0.8333, 0.3338], ["H", 1.0, 0.3333, 0.3338], ["Ga", 0.9944, 0.4991, 0.0068], ["Ga", 0.1607, 0.8358, 0.9958], ["Ga", 0.9825, 0.9887, 0.0017], ["Ga", 0.1592, 0.3303, 0.9985], ["Ga", 0.337, 0.6685, 0.006], ["Ga", 0.3286, 0.1634, 0.9999], ["Ga", 0.5038, 0.5017, 0.0011], ["Ga", 0.6825, 0.8346, 0.9975], ["Ga", 0.4977, 0.0014, 0.9949], ["Ga", 0.6682, 0.3305, 0.999], ["Ga", 0.8407, 0.6766, 0.001], ["Ga", 0.8298, 0.1602, 0.0], ["N", 0.1666, 0.6675, 0.0119], ["N", 0.3291, 0.9947, 0.0121], ["N", 0.1569, 0.1627, 0.0125], ["N", 0.332, 0.4972, 0.0129], ["N", 0.5062, 0.8348, 0.0114], ["N", 0.5002, 0.3331, 0.0128], ["N", 0.6683, 0.6651, 0.0133], ["N", 0.8272, 0.0028, 0.0169], ["N", 0.6637, 0.1632, 0.0129], ["N", 0.8305, 0.5013, 0.0148], ["N", 0.0049, 0.8347, 0.0151], ["N", 0.9964, 0.3328, 0.0132], ["Ga", 0.1668, 0.6692, 0.0548], ["Ga", 0.3332, 0.9988, 0.0527], ["Ga", 0.1651, 0.1652, 0.0534], ["Ga", 0.3331, 0.498, 0.0546], ["Ga", 0.5046, 0.8376, 0.0533], ["Ga", 0.5004, 0.3327, 0.0537], ["Ga", 0.6674, 0.6677, 0.054], ["Ga", 0.8326, 0.0003, 0.0555], ["Ga", 0.6659, 0.1655, 0.0532], ["Ga", 0.8306, 0.4996, 0.0551], ["Ga", 0.0014, 0.8338, 0.0546], ["Ga", 0.999, 0.3307, 0.0546], ["N", 0.0, 0.5, 0.0675], ["N", 0.1667, 0.8333, 0.0675], ["N", 0.0, 0.0, 0.0675], ["N", 0.1667, 0.3333, 0.0675], ["N", 0.3333, 0.6667, 0.0675], ["N", 0.3333, 0.1667, 0.0675], ["N", 0.5, 0.5, 0.0675], ["N", 0.6667, 0.8333, 0.0675], ["N", 0.5, 0.0, 0.0675], ["N", 0.6667, 0.3333, 0.0675], ["N", 0.8333, 0.6667, 0.0675], ["N", 0.8333, 0.1667, 0.0675], ["Ga", 0.0, 0.5, 0.1083], ["Ga", 0.1667, 0.8333, 0.1083], ["Ga", 0.0, 0.0, 0.1083], ["Ga", 0.1667, 0.3333, 0.1083], ["Ga", 0.3333, 0.6667, 0.1083], ["Ga", 0.3333, 0.1667, 0.1083], ["Ga", 0.5, 0.5, 0.1083], ["Ga", 0.6667, 0.8333, 0.1083], ["Ga", 0.5, 0.0, 0.1083], ["Ga", 0.6667, 0.3333, 0.1083], ["Ga", 0.8333, 0.6667, 0.1083], ["Ga", 0.8333, 0.1667, 0.1083], ["N", 0.1667, 0.6667, 0.1217], ["N", 0.3333, 1.0, 0.1217], ["N", 0.1667, 0.1667, 0.1217], ["N", 0.3333, 0.5, 0.1217], ["N", 0.5, 0.8333, 0.1217], ["N", 0.5, 0.3333, 0.1217], ["N", 0.6667, 0.6667, 0.1217], ["N", 0.8333, 1.0, 0.1217], ["N", 0.6667, 0.1667, 0.1217], ["N", 0.8333, 0.5, 0.1217], ["N", 0.0, 0.8333, 0.1217], ["N", 1.0, 0.3333, 0.1217], ["Ga", 0.1667, 0.6667, 0.1625], ["Ga", 0.3333, 1.0, 0.1625], ["Ga", 0.1667, 0.1667, 0.1625], ["Ga", 0.3333, 0.5, 0.1625], ["Ga", 0.5, 0.8333, 0.1625], ["Ga", 0.5, 0.3333, 0.1625], ["Ga", 0.6667, 0.6667, 0.1625], ["Ga", 0.8333, 1.0, 0.1625], ["Ga", 0.6667, 0.1667, 0.1625], ["Ga", 0.8333, 0.5, 0.1625], ["Ga", 0.0, 0.8333, 0.1625], ["Ga", 1.0, 0.3333, 0.1625], ["N", 0.0, 0.5, 0.1758], ["N", 0.1667, 0.8333, 0.1758], ["N", 0.0, 0.0, 0.1758], ["N", 0.1667, 0.3333, 0.1758], ["N", 0.3333, 0.6667, 0.1758], ["N", 0.3333, 0.1667, 0.1758], ["N", 0.5, 0.5, 0.1758], ["N", 0.6667, 0.8333, 0.1758], ["N", 0.5, 0.0, 0.1758], ["N", 0.6667, 0.3333, 0.1758], ["N", 0.8333, 0.6667, 0.1758], ["N", 0.8333, 0.1667, 0.1758], ["Ga", 0.0, 0.5, 0.2166], ["Ga", 0.1667, 0.8333, 0.2166], ["Ga", 0.0, 0.0, 0.2166], ["Ga", 0.1667, 0.3333, 0.2166], ["Ga", 0.3333, 0.6667, 0.2166], ["Ga", 0.3333, 0.1667, 0.2166], ["Ga", 0.5, 0.5, 0.2166], ["Ga", 0.6667, 0.8333, 0.2166], ["Ga", 0.5, 0.0, 0.2166], ["Ga", 0.6667, 0.3333, 0.2166], ["Ga", 0.8333, 0.6667, 0.2166], ["Ga", 0.8333, 0.1667, 0.2166], ["N", 0.1667, 0.6667, 0.23], ["N", 0.3333, 1.0, 0.23], ["N", 0.1667, 0.1667, 0.23], ["N", 0.3333, 0.5, 0.23], ["N", 0.5, 0.8333, 0.23], ["N", 0.5, 0.3333, 0.23], ["N", 0.6667, 0.6667, 0.23], ["N", 0.8333, 1.0, 0.23], ["N", 0.6667, 0.1667, 0.23], ["N", 0.8333, 0.5, 0.23], ["N", 0.0, 0.8333, 0.23], ["N", 1.0, 0.3333, 0.23], ["H", 0.3333, 1.0, 0.2512], ["H", 0.1667, 0.1667, 0.2512], ["H", 0.3333, 0.5, 0.2512], ["H", 0.5, 0.8333, 0.2512], ["H", 0.6667, 0.6667, 0.2512], ["H", 0.6667, 0.1667, 0.2512], ["H", 0.8333, 0.5, 0.2512], ["H", 0.0, 0.8333, 0.2512], ["H", 1.0, 0.3333, 0.2512], ["Mg", 0.8523, 0.2336, 0.7701], ["Mg", 0.5093, 0.8683, 0.9337], ["Mg", 0.5501, 0.0936, 0.6944], ["Mg", 0.696, 0.59, 0.8472], ["Mg", 0.3261, 0.6601, 0.7566], ["O", 0.8272, 0.9954, 0.6671], ["N", 0.1276, 0.8174, 0.9563], ["O", 0.4447, 0.9279, 0.8558], ["Mg", 0.9002, 0.8027, 0.7976], ["O", 0.5174, 0.7341, 0.7604], ["O", 0.9051, 0.1944, 0.7329], ["Mg", 0.3152, 0.0113, 0.9432], ["Mg", 0.4875, 0.2413, 0.8504], ["O", 0.2437, 0.0557, 0.9084], ["O", 0.8443, 0.1326, 0.9623], ["O", 0.9425, 0.6309, 0.9221], ["O", 0.8343, 0.6186, 0.819], ["O", 0.8313, 0.5295, 0.6707], ["O", 0.3408, 0.4957, 0.6652], ["Mg", 0.4254, 0.8498, 0.8168], ["B", 0.7755, 0.1054, 0.8979], ["Mg", 0.4279, 0.071, 0.7438], ["Mg", 0.3508, 0.3484, 0.6433], ["Mg", 0.4291, 0.814, 0.7007], ["O", 0.1391, 0.6248, 0.7544], ["O", 0.7113, 0.3387, 0.9624], ["O", 0.6522, 0.3859, 0.9064], ["Mg", 0.8394, 0.6926, 0.6936], ["Mg", 0.9988, 0.6625, 0.6408], ["B", 0.1682, 0.0582, 0.6378], ["O", 0.6326, 0.9372, 0.8222], ["Mg", 0.1715, 0.4782, 0.6443], ["B", 0.9436, 0.639, 0.8939], ["O", 0.3359, 0.6765, 0.6259], ["Mg", 0.9888, 0.6333, 0.8431], ["O", 0.5319, 0.9816, 0.7284], ["Mg", 0.5045, 0.4373, 0.8951], ["Mg", 0.1094, 0.5099, 0.7197], ["Mg", 0.2474, 0.4163, 0.8013], ["Mg", 0.7478, 0.9137, 0.8545], ["Mg", 0.8497, 0.8544, 0.6372], ["Mg", 0.9821, 0.5638, 0.778], ["O", 0.8547, 0.517, 0.8774], ["Mg", 0.0214, 0.1113, 0.7962], ["O", 0.0771, 0.1268, 0.9146], ["O", 0.6887, 0.9885, 0.9143], ["O", 0.4924, 0.3098, 0.6722], ["N", 0.0384, 0.7017, 0.6948], ["Mg", 0.3302, 0.4655, 0.7042], ["Mg", 0.1083, 0.763, 0.7357], ["N", 0.3059, 0.148, 0.6263], ["Mg", 0.7994, 0.9402, 0.9415], ["Mg", 0.7103, 0.4098, 0.7375], ["Mg", 0.8421, 0.3264, 0.6421], ["Mg", 0.6402, 0.9199, 0.7501], ["N", 0.3979, 0.191, 0.776], ["O", 0.8422, 0.6787, 0.6239], ["O", 0.1464, 0.3509, 0.725], ["O", 0.1977, 0.7579, 0.8234], ["B", 0.7168, 0.8672, 0.6741], ["N", 0.4945, 0.0084, 0.9564], ["O", 0.8387, 0.1651, 0.6216], ["B", 0.0455, 0.2303, 0.7371], ["Mg", 0.0068, 0.2415, 0.9352], ["O", 0.2304, 0.9633, 0.731], ["O", 0.0361, 0.3138, 0.7939], ["Mg", 0.0442, 0.9233, 0.903], ["O", 0.9536, 0.7136, 0.7623], ["O", 0.5205, 0.5069, 0.6245], ["O", 0.3209, 0.3042, 0.9095], ["O", 0.7631, 0.7481, 0.7674], ["O", 0.5622, 0.2068, 0.8142], ["O", 0.6678, 0.8355, 0.6232], ["B", 0.1816, 0.6295, 0.8149], ["O", 0.7615, 0.6109, 0.7297], ["B", 0.408, 0.8686, 0.8793], ["O", 0.527, 0.4296, 0.8553], ["O", 0.7032, 0.1778, 0.6702], ["O", 0.3864, 0.416, 0.777], ["O", 0.7812, 0.0864, 0.8697], ["O", 0.0323, 0.0184, 0.6228], ["B", 0.744, 0.9694, 0.805], ["O", 0.8476, 0.9478, 0.8166], ["O", 0.5108, 0.5143, 0.9608], ["O", 0.5899, 0.7629, 0.9554], ["B", 0.5763, 0.6393, 0.9443], ["N", 0.6185, 0.6263, 0.9169], ["O", 0.848, 0.2306, 0.9115], ["O", 0.8192, 0.39, 0.7674], ["O", 0.6744, 0.2822, 0.8651], ["O", 0.9102, 0.4468, 0.7092], ["O", 0.3999, 0.9871, 0.7934], ["Mg", 0.9961, 0.1751, 0.6436], ["O", 0.1709, 0.3229, 0.6233], ["B", 0.8272, 0.6928, 0.7526], ["O", 0.5824, 0.8433, 0.6761], ["O", 0.0069, 0.3316, 0.6666], ["Mg", 0.5009, 0.1792, 0.641], ["B", 0.2347, 0.1733, 0.8347], ["Mg", 0.6969, 0.1712, 0.9443], ["B", 0.4573, 0.343, 0.7753], ["Mg", 0.3411, 0.8527, 0.6392], ["O", 0.3246, 0.1746, 0.9627], ["Mg", 0.6769, 0.0185, 0.6426], ["O", 0.8446, 0.8458, 0.911], ["O", 0.7377, 0.7533, 0.673], ["Mg", 0.6813, 0.5, 0.6416], ["O", 0.1383, 0.02, 0.6649], ["O", 0.1657, 0.3503, 0.9607], ["O", 0.7647, 0.0339, 0.78], ["Mg", 0.3289, 0.3398, 0.9491], ["Mg", 0.7355, 0.4935, 0.9399], ["O", 0.8511, 0.8775, 0.9744], ["O", 0.0738, 0.1505, 0.7552], ["O", 0.0196, 0.7542, 0.8783], ["Mg", 0.8705, 0.2495, 0.6953], ["O", 0.8351, 0.2839, 0.8162], ["Mg", 0.4948, 0.6605, 0.6438], ["B", 0.7243, 0.7383, 0.9], ["Mg", 0.6941, 0.1498, 0.8416], ["O", 0.1635, 0.8193, 0.6247], ["O", 0.314, 0.6304, 0.7156], ["O", 0.3753, 0.9319, 0.678], ["O", 0.6014, 0.4298, 0.7728], ["O", 0.5464, 0.2464, 0.717], ["B", 0.4564, 0.132, 0.795], ["B", 0.4986, 0.3264, 0.7008], ["Mg", 0.2233, 0.9463, 0.8159], ["O", 0.1804, 0.2426, 0.8239], ["O", 0.5089, 0.0131, 0.6238], ["B", 0.9939, 0.7115, 0.949], ["O", 0.0059, 0.5015, 0.6248], ["B", 0.9743, 0.3691, 0.8114], ["O", 0.7114, 0.7389, 0.8706], ["B", 0.2168, 0.1648, 0.9103], ["Mg", 0.5657, 0.5879, 0.7584], ["Mg", 0.1883, 0.0656, 0.7596], ["O", 0.3753, 0.8079, 0.9024], ["B", 0.7251, 0.3858, 0.884], ["O", 0.4705, 0.4148, 0.7155], ["B", 0.933, 0.5555, 0.6915], ["Mg", 0.7182, 0.3923, 0.8012], ["N", 0.285, 0.0986, 0.8448], ["O", 0.0867, 0.9671, 0.7942], ["Mg", 0.1984, 0.9209, 0.6884], ["N", 0.0424, 0.5152, 0.818], ["O", 0.8719, 0.6428, 0.9648], ["O", 0.6744, 0.3361, 0.6238], ["O", 0.2993, 0.6276, 0.8053]]}, "structure_after_r2scan": {"lattice_angstrom": [[9.567, 5.524, 0.0], [-9.567, 5.524, 0.0], [0.0, 0.0, 47.958]], "sites_fractional": [["Ga", 0.0037, 0.5019, 0.5858], ["Ga", 0.1689, 0.8342, 0.5862], ["Ga", 0.0089, 0.0057, 0.5829], ["Ga", 0.1695, 0.3328, 0.5852], ["Ga", 0.3343, 0.6684, 0.5866], ["Ga", 0.3292, 0.1642, 0.5861], ["Ga", 0.5035, 0.5001, 0.5855], ["Ga", 0.6653, 0.8336, 0.5844], ["Ga", 0.5025, 0.0031, 0.5848], ["Ga", 0.669, 0.3335, 0.5843], ["Ga", 0.836, 0.6698, 0.5841], ["Ga", 0.8368, 0.1668, 0.5836], ["N", 0.1691, 0.6676, 0.572], ["N", 0.3343, 0.9998, 0.5718], ["N", 0.1699, 0.1704, 0.5701], ["N", 0.3371, 0.5028, 0.5727], ["N", 0.4994, 0.8345, 0.5718], ["N", 0.4999, 0.3317, 0.5722], ["N", 0.668, 0.6672, 0.5715], ["N", 0.8366, 0.9985, 0.5714], ["N", 0.6693, 0.1675, 0.5711], ["N", 0.8363, 0.5022, 0.5719], ["N", 0.0039, 0.8354, 0.5716], ["N", 0.0038, 0.3361, 0.5717], ["Ga", 0.1673, 0.667, 0.5314], ["Ga", 0.3332, 0.9999, 0.5313], ["Ga", 0.1677, 0.1678, 0.5303], ["Ga", 0.3339, 0.5007, 0.5316], ["Ga", 0.4992, 0.8333, 0.5311], ["Ga", 0.4994, 0.3328, 0.5314], ["Ga", 0.6665, 0.6665, 0.5309], ["Ga", 0.8337, 0.9996, 0.5308], ["Ga", 0.6665, 0.1666, 0.5307], ["Ga", 0.834, 0.5002, 0.5311], ["Ga", 0.001, 0.8335, 0.5309], ["Ga", 0.0011, 0.3343, 0.5311], ["N", 0.0, 0.5, 0.5175], ["N", 0.1667, 0.8333, 0.5175], ["N", 0.0, 0.0, 0.5175], ["N", 0.1667, 0.3333, 0.5175], ["N", 0.3333, 0.6667, 0.5175], ["N", 0.3333, 0.1667, 0.5175], ["N", 0.5, 0.5, 0.5175], ["N", 0.6667, 0.8333, 0.5175], ["N", 0.5, 0.0, 0.5175], ["N", 0.6667, 0.3333, 0.5175], ["N", 0.8333, 0.6667, 0.5175], ["N", 0.8333, 0.1667, 0.5175], ["Ga", 0.0, 0.5, 0.4767], ["Ga", 0.1667, 0.8333, 0.4767], ["Ga", 0.0, 0.0, 0.4767], ["Ga", 0.1667, 0.3333, 0.4767], ["Ga", 0.3333, 0.6667, 0.4767], ["Ga", 0.3333, 0.1667, 0.4767], ["Ga", 0.5, 0.5, 0.4767], ["Ga", 0.6667, 0.8333, 0.4767], ["Ga", 0.5, 0.0, 0.4767], ["Ga", 0.6667, 0.3333, 0.4767], ["Ga", 0.8333, 0.6667, 0.4767], ["Ga", 0.8333, 0.1667, 0.4767], ["N", 0.1667, 0.6667, 0.4634], ["N", 0.3333, 1.0, 0.4634], ["N", 0.1667, 0.1667, 0.4634], ["N", 0.3333, 0.5, 0.4634], ["N", 0.5, 0.8333, 0.4634], ["N", 0.5, 0.3333, 0.4634], ["N", 0.6667, 0.6667, 0.4634], ["N", 0.8333, 1.0, 0.4634], ["N", 0.6667, 0.1667, 0.4634], ["N", 0.8333, 0.5, 0.4634], ["N", 0.0, 0.8333, 0.4634], ["N", 1.0, 0.3333, 0.4634], ["Ga", 0.1667, 0.6667, 0.4226], ["Ga", 0.3333, 1.0, 0.4226], ["Ga", 0.1667, 0.1667, 0.4226], ["Ga", 0.3333, 0.5, 0.4226], ["Ga", 0.5, 0.8333, 0.4226], ["Ga", 0.5, 0.3333, 0.4226], ["Ga", 0.6667, 0.6667, 0.4226], ["Ga", 0.8333, 1.0, 0.4226], ["Ga", 0.6667, 0.1667, 0.4226], ["Ga", 0.8333, 0.5, 0.4226], ["Ga", 0.0, 0.8333, 0.4226], ["Ga", 1.0, 0.3333, 0.4226], ["N", 0.0, 0.5, 0.4092], ["N", 0.1667, 0.8333, 0.4092], ["N", 0.0, 0.0, 0.4092], ["N", 0.1667, 0.3333, 0.4092], ["N", 0.3333, 0.6667, 0.4092], ["N", 0.3333, 0.1667, 0.4092], ["N", 0.5, 0.5, 0.4092], ["N", 0.6667, 0.8333, 0.4092], ["N", 0.5, 0.0, 0.4092], ["N", 0.6667, 0.3333, 0.4092], ["N", 0.8333, 0.6667, 0.4092], ["N", 0.8333, 0.1667, 0.4092], ["Ga", 0.0, 0.5, 0.3684], ["Ga", 0.1667, 0.8333, 0.3684], ["Ga", 0.0, 0.0, 0.3684], ["Ga", 0.1667, 0.3333, 0.3684], ["Ga", 0.3333, 0.6667, 0.3684], ["Ga", 0.3333, 0.1667, 0.3684], ["Ga", 0.5, 0.5, 0.3684], ["Ga", 0.6667, 0.8333, 0.3684], ["Ga", 0.5, 0.0, 0.3684], ["Ga", 0.6667, 0.3333, 0.3684], ["Ga", 0.8333, 0.6667, 0.3684], ["Ga", 0.8333, 0.1667, 0.3684], ["N", 0.1667, 0.6667, 0.3551], ["N", 0.3333, 1.0, 0.3551], ["N", 0.1667, 0.1667, 0.3551], ["N", 0.3333, 0.5, 0.3551], ["N", 0.5, 0.8333, 0.3551], ["N", 0.5, 0.3333, 0.3551], ["N", 0.6667, 0.6667, 0.3551], ["N", 0.8333, 1.0, 0.3551], ["N", 0.6667, 0.1667, 0.3551], ["N", 0.8333, 0.5, 0.3551], ["N", 0.0, 0.8333, 0.3551], ["N", 1.0, 0.3333, 0.3551], ["H", 0.3333, 1.0, 0.3338], ["H", 0.1667, 0.1667, 0.3338], ["H", 0.3333, 0.5, 0.3338], ["H", 0.5, 0.8333, 0.3338], ["H", 0.6667, 0.6667, 0.3338], ["H", 0.6667, 0.1667, 0.3338], ["H", 0.8333, 0.5, 0.3338], ["H", 0.0, 0.8333, 0.3338], ["H", 1.0, 0.3333, 0.3338], ["Ga", 0.9949, 0.4993, 0.0067], ["Ga", 0.1602, 0.8357, 0.9959], ["Ga", 0.9827, 0.9889, 0.0012], ["Ga", 0.1589, 0.3311, 0.9988], ["Ga", 0.3374, 0.6691, 0.0059], ["Ga", 0.3279, 0.1636, 0.9998], ["Ga", 0.504, 0.5034, 0.0006], ["Ga", 0.6814, 0.8345, 0.9968], ["Ga", 0.4949, 0.0001, 0.9948], ["Ga", 0.6676, 0.3304, 0.9991], ["Ga", 0.8407, 0.6759, 0.0006], ["Ga", 0.8295, 0.1603, 0.0004], ["N", 0.1667, 0.668, 0.012], ["N", 0.3283, 0.9957, 0.0122], ["N", 0.1564, 0.1628, 0.0124], ["N", 0.3322, 0.4976, 0.0129], ["N", 0.5058, 0.8356, 0.0117], ["N", 0.5, 0.3343, 0.0125], ["N", 0.669, 0.6662, 0.013], ["N", 0.8265, 0.0014, 0.0165], ["N", 0.6631, 0.1632, 0.0128], ["N", 0.8303, 0.5011, 0.0146], ["N", 0.0038, 0.8344, 0.015], ["N", 0.9961, 0.3328, 0.0134], ["Ga", 0.167, 0.6694, 0.0547], ["Ga", 0.3331, 0.999, 0.0527], ["Ga", 0.1648, 0.165, 0.0533], ["Ga", 0.3332, 0.4982, 0.0545], ["Ga", 0.5047, 0.8378, 0.0532], ["Ga", 0.5002, 0.3329, 0.0535], ["Ga", 0.6675, 0.668, 0.0538], ["Ga", 0.8323, 0.9999, 0.0553], ["Ga", 0.6656, 0.1653, 0.0531], ["Ga", 0.8305, 0.4997, 0.0549], ["Ga", 0.0012, 0.8339, 0.0545], ["Ga", 0.999, 0.3308, 0.0546], ["N", 0.0, 0.5, 0.0675], ["N", 0.1667, 0.8333, 0.0675], ["N", 0.0, 0.0, 0.0675], ["N", 0.1667, 0.3333, 0.0675], ["N", 0.3333, 0.6667, 0.0675], ["N", 0.3333, 0.1667, 0.0675], ["N", 0.5, 0.5, 0.0675], ["N", 0.6667, 0.8333, 0.0675], ["N", 0.5, 0.0, 0.0675], ["N", 0.6667, 0.3333, 0.0675], ["N", 0.8333, 0.6667, 0.0675], ["N", 0.8333, 0.1667, 0.0675], ["Ga", 0.0, 0.5, 0.1083], ["Ga", 0.1667, 0.8333, 0.1083], ["Ga", 0.0, 0.0, 0.1083], ["Ga", 0.1667, 0.3333, 0.1083], ["Ga", 0.3333, 0.6667, 0.1083], ["Ga", 0.3333, 0.1667, 0.1083], ["Ga", 0.5, 0.5, 0.1083], ["Ga", 0.6667, 0.8333, 0.1083], ["Ga", 0.5, 0.0, 0.1083], ["Ga", 0.6667, 0.3333, 0.1083], ["Ga", 0.8333, 0.6667, 0.1083], ["Ga", 0.8333, 0.1667, 0.1083], ["N", 0.1667, 0.6667, 0.1217], ["N", 0.3333, 1.0, 0.1217], ["N", 0.1667, 0.1667, 0.1217], ["N", 0.3333, 0.5, 0.1217], ["N", 0.5, 0.8333, 0.1217], ["N", 0.5, 0.3333, 0.1217], ["N", 0.6667, 0.6667, 0.1217], ["N", 0.8333, 1.0, 0.1217], ["N", 0.6667, 0.1667, 0.1217], ["N", 0.8333, 0.5, 0.1217], ["N", 0.0, 0.8333, 0.1217], ["N", 1.0, 0.3333, 0.1217], ["Ga", 0.1667, 0.6667, 0.1625], ["Ga", 0.3333, 1.0, 0.1625], ["Ga", 0.1667, 0.1667, 0.1625], ["Ga", 0.3333, 0.5, 0.1625], ["Ga", 0.5, 0.8333, 0.1625], ["Ga", 0.5, 0.3333, 0.1625], ["Ga", 0.6667, 0.6667, 0.1625], ["Ga", 0.8333, 1.0, 0.1625], ["Ga", 0.6667, 0.1667, 0.1625], ["Ga", 0.8333, 0.5, 0.1625], ["Ga", 0.0, 0.8333, 0.1625], ["Ga", 1.0, 0.3333, 0.1625], ["N", 0.0, 0.5, 0.1758], ["N", 0.1667, 0.8333, 0.1758], ["N", 0.0, 0.0, 0.1758], ["N", 0.1667, 0.3333, 0.1758], ["N", 0.3333, 0.6667, 0.1758], ["N", 0.3333, 0.1667, 0.1758], ["N", 0.5, 0.5, 0.1758], ["N", 0.6667, 0.8333, 0.1758], ["N", 0.5, 0.0, 0.1758], ["N", 0.6667, 0.3333, 0.1758], ["N", 0.8333, 0.6667, 0.1758], ["N", 0.8333, 0.1667, 0.1758], ["Ga", 0.0, 0.5, 0.2166], ["Ga", 0.1667, 0.8333, 0.2166], ["Ga", 0.0, 0.0, 0.2166], ["Ga", 0.1667, 0.3333, 0.2166], ["Ga", 0.3333, 0.6667, 0.2166], ["Ga", 0.3333, 0.1667, 0.2166], ["Ga", 0.5, 0.5, 0.2166], ["Ga", 0.6667, 0.8333, 0.2166], ["Ga", 0.5, 0.0, 0.2166], ["Ga", 0.6667, 0.3333, 0.2166], ["Ga", 0.8333, 0.6667, 0.2166], ["Ga", 0.8333, 0.1667, 0.2166], ["N", 0.1667, 0.6667, 0.23], ["N", 0.3333, 1.0, 0.23], ["N", 0.1667, 0.1667, 0.23], ["N", 0.3333, 0.5, 0.23], ["N", 0.5, 0.8333, 0.23], ["N", 0.5, 0.3333, 0.23], ["N", 0.6667, 0.6667, 0.23], ["N", 0.8333, 1.0, 0.23], ["N", 0.6667, 0.1667, 0.23], ["N", 0.8333, 0.5, 0.23], ["N", 0.0, 0.8333, 0.23], ["N", 1.0, 0.3333, 0.23], ["H", 0.3333, 1.0, 0.2512], ["H", 0.1667, 0.1667, 0.2512], ["H", 0.3333, 0.5, 0.2512], ["H", 0.5, 0.8333, 0.2512], ["H", 0.6667, 0.6667, 0.2512], ["H", 0.6667, 0.1667, 0.2512], ["H", 0.8333, 0.5, 0.2512], ["H", 0.0, 0.8333, 0.2512], ["H", 1.0, 0.3333, 0.2512], ["Mg", 0.818, 0.2368, 0.7672], ["Mg", 0.5063, 0.8695, 0.9325], ["Mg", 0.5497, 0.0728, 0.695], ["Mg", 0.6554, 0.6076, 0.8459], ["Mg", 0.3066, 0.6752, 0.7619], ["O", 0.826, 0.9844, 0.6663], ["N", 0.1276, 0.8174, 0.9564], ["O", 0.3953, 0.8786, 0.8508], ["Mg", 0.8786, 0.8114, 0.7951], ["O", 0.4903, 0.7656, 0.7792], ["O", 0.8987, 0.2151, 0.7323], ["Mg", 0.3071, 0.0091, 0.9429], ["Mg", 0.4603, 0.2557, 0.8498], ["O", 0.2255, 0.0523, 0.9088], ["O", 0.8434, 0.135, 0.9626], ["O", 0.945, 0.6365, 0.921], ["O", 0.7931, 0.6331, 0.8186], ["O", 0.824, 0.5255, 0.6703], ["O", 0.3406, 0.4991, 0.6674], ["Mg", 0.4271, 0.8527, 0.8107], ["B", 0.7699, 0.1227, 0.8985], ["Mg", 0.4097, 0.0516, 0.7445], ["Mg", 0.3484, 0.3453, 0.6444], ["Mg", 0.421, 0.8017, 0.7019], ["O", 0.1232, 0.6398, 0.7515], ["O", 0.7095, 0.3357, 0.9623], ["O", 0.646, 0.4158, 0.9052], ["Mg", 0.8131, 0.679, 0.6919], ["Mg", 0.9974, 0.6671, 0.6404], ["B", 0.1717, 0.0676, 0.6372], ["O", 0.6289, 0.9754, 0.8228], ["Mg", 0.1699, 0.4761, 0.6444], ["B", 0.9358, 0.6451, 0.8927], ["O", 0.3352, 0.6731, 0.626], ["Mg", 0.9522, 0.6452, 0.8404], ["O", 0.5186, 0.9593, 0.7306], ["Mg", 0.4841, 0.4497, 0.8954], ["Mg", 0.1244, 0.5198, 0.7204], ["Mg", 0.2046, 0.4197, 0.8036], ["Mg", 0.7348, 0.9359, 0.8547], ["Mg", 0.844, 0.8536, 0.6367], ["Mg", 0.9461, 0.5571, 0.7702], ["O", 0.8504, 0.5215, 0.8766], ["Mg", 0.9957, 0.115, 0.7936], ["O", 0.0609, 0.1264, 0.9147], ["O", 0.6889, 0.0026, 0.9147], ["O", 0.4794, 0.2943, 0.6715], ["N", 0.0223, 0.7218, 0.6922], ["Mg", 0.3352, 0.4599, 0.7066], ["Mg", 0.0804, 0.7727, 0.7337], ["N", 0.3076, 0.1497, 0.625], ["Mg", 0.8024, 0.9494, 0.9414], ["Mg", 0.6275, 0.402, 0.7404], ["Mg", 0.8418, 0.3256, 0.6414], ["Mg", 0.6283, 0.9014, 0.7535], ["N", 0.3786, 0.2086, 0.7756], ["O", 0.8401, 0.6802, 0.6234], ["O", 0.1432, 0.3533, 0.7237], ["O", 0.143, 0.7611, 0.8196], ["B", 0.7077, 0.8635, 0.6736], ["N", 0.4883, 0.0065, 0.9562], ["O", 0.8382, 0.1625, 0.6215], ["B", 0.0349, 0.2396, 0.7363], ["Mg", 0.0027, 0.2497, 0.9358], ["O", 0.2164, 0.9686, 0.7307], ["O", 0.0065, 0.3246, 0.7912], ["Mg", 0.0255, 0.9245, 0.9018], ["O", 0.9155, 0.7169, 0.7604], ["O", 0.5171, 0.5033, 0.6246], ["O", 0.3066, 0.3019, 0.9098], ["O", 0.728, 0.7625, 0.7625], ["O", 0.5353, 0.2174, 0.8144], ["O", 0.6627, 0.835, 0.6228], ["B", 0.1328, 0.6364, 0.8121], ["O", 0.7297, 0.6067, 0.7277], ["B", 0.3813, 0.8444, 0.8761], ["O", 0.4953, 0.442, 0.8552], ["O", 0.7008, 0.1769, 0.6704], ["O", 0.353, 0.4283, 0.7807], ["O", 0.7662, 0.1081, 0.87], ["O", 0.0323, 0.0171, 0.6227], ["B", 0.7325, 0.9877, 0.8054], ["O", 0.8257, 0.9506, 0.8165], ["O", 0.5065, 0.5199, 0.9602], ["O", 0.5893, 0.7717, 0.9573], ["B", 0.5641, 0.6466, 0.9444], ["N", 0.5845, 0.6422, 0.9153], ["O", 0.8444, 0.2461, 0.9125], ["O", 0.7701, 0.3865, 0.7637], ["O", 0.651, 0.2982, 0.8642], ["O", 0.9432, 0.4721, 0.7057], ["O", 0.3847, 0.0008, 0.7904], ["Mg", 0.9957, 0.1713, 0.6443], ["O", 0.1728, 0.3235, 0.6235], ["B", 0.7898, 0.6947, 0.7494], ["O", 0.5812, 0.857, 0.6772], ["O", 0.0034, 0.3283, 0.6653], ["Mg", 0.4998, 0.1777, 0.6407], ["B", 0.1994, 0.1772, 0.8347], ["Mg", 0.6912, 0.1656, 0.9454], ["B", 0.4269, 0.357, 0.7784], ["Mg", 0.3392, 0.8487, 0.6396], ["O", 0.321, 0.1748, 0.9625], ["Mg", 0.6762, 0.019, 0.6425], ["O", 0.8256, 0.8443, 0.9099], ["O", 0.7092, 0.7385, 0.6711], ["Mg", 0.6826, 0.4999, 0.6401], ["O", 0.1491, 0.0494, 0.6652], ["O", 0.1636, 0.353, 0.961], ["O", 0.7583, 0.0436, 0.7793], ["Mg", 0.3261, 0.341, 0.9494], ["Mg", 0.7472, 0.4897, 0.9394], ["O", 0.8558, 0.8825, 0.9733], ["O", 0.0562, 0.1547, 0.7539], ["O", 0.0001, 0.7616, 0.8771], ["Mg", 0.8721, 0.2711, 0.6948], ["O", 0.8002, 0.2852, 0.8125], ["Mg", 0.4955, 0.6572, 0.6439], ["B", 0.6974, 0.7488, 0.8992], ["Mg", 0.6769, 0.1674, 0.8412], ["O", 0.1644, 0.8212, 0.6247], ["O", 0.3367, 0.6308, 0.7233], ["O", 0.3632, 0.917, 0.6793], ["O", 0.5716, 0.4533, 0.778], ["O", 0.5234, 0.2149, 0.7161], ["B", 0.4362, 0.1463, 0.794], ["B", 0.4812, 0.2968, 0.6998], ["Mg", 0.2028, 0.956, 0.8145], ["O", 0.1382, 0.2412, 0.8241], ["O", 0.5064, 0.0107, 0.624], ["B", 0.9947, 0.714, 0.9487], ["O", 0.0044, 0.5041, 0.6247], ["B", 0.9379, 0.3757, 0.8077], ["O", 0.6825, 0.7565, 0.8699], ["B", 0.2012, 0.1629, 0.9108], ["Mg", 0.5352, 0.615, 0.7752], ["Mg", 0.1762, 0.077, 0.7582], ["O", 0.3725, 0.8106, 0.9013], ["B", 0.7131, 0.4034, 0.8828], ["O", 0.4598, 0.3864, 0.7162], ["B", 0.9369, 0.5705, 0.6898], ["Mg", 0.6986, 0.4036, 0.8017], ["N", 0.2591, 0.1086, 0.8435], ["O", 0.0658, 0.9747, 0.7919], ["Mg", 0.1937, 0.9317, 0.6874], ["N", 0.9916, 0.5209, 0.8129], ["O", 0.8717, 0.6422, 0.9642], ["O", 0.6734, 0.3342, 0.6232], ["O", 0.2492, 0.6257, 0.8049]]}, "definitions": "The barrier for holes is the channel's valence edge less the insulator's, and that for electrons is the insulator's conduction edge less the channel's. By our own rule, the glass's valence edge passes over one filled level for every 20 anions, which in oxides usually puts it 0.2 to 0.7 eV under the highest, and with nitrogen can put it further. Its conduction edge passes over up to as many empty levels that are spread over fewer than ten atoms.", "run_times": ["r²SCAN and HSE06 on the channel's crystal (4 atoms): 11 s on 16 vCPUs (Intel Xeon).", "melt, quench and vibrations of the glass with PET-MAD, 6 runs (134 atoms): 1,848 to 1,910 s each on 4 vCPUs (AMD EPYC).", "r²SCAN relaxation of the glass in the DFT code, 6 runs (134 atoms): 339 to 821 s each on 16 vCPUs (Intel Xeon).", "levels of the glass in the DFT code, once with HSE06 and twice with dielectric-dependent PBE0, 6 runs (134 atoms): 324 to 904 s each on 16 vCPUs (AMD EPYC, Intel Xeon).", "melt and quench of the insulator on the channel with PET-MAD, 10 runs (317 atoms): 910 to 1,846 s each on 16 vCPUs (AMD EPYC, Intel Xeon).", "r²SCAN relaxation of the stack in the DFT code, 10 runs (407 atoms): 368 to 1,564 s each on 16 vCPUs (Intel Xeon)."]}